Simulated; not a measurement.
{"title": "On LiF(100), one Li atom takes 1 en", "sort": "ligand addition", "process": "A model of a step in thermal atomic layer etching. Materials and reagents are varied systematically, so this pair needn't be a known or workable etch.", "surface": "LiF(100). The reacting atom is one of the top Li atoms, chosen for its low coordination. It starts with 5 F as neighbours, of which no F is terminal.", "notation": "Each energy is that of its equation's right side less the left, so it's negative where energy is released. What isn't in square brackets is a gas. en is ethylenediamine.", "series": [{"series": "On fluorides and fluorinated surfaces, a metal atom takes 1 en", "what_changes": "the surface", "here": "LiF(100)"}, {"series": "On LiF(100), one Li atom takes 1 of a neutral base", "what_changes": "the ligand", "here": "en"}], "method": {"slab": "The slab was cut from the crystal, at r²SCAN+rVV10's lattice, as a stoichiometric and nonpolar one whose ending the learned potential PET-MAD chose. Both its sides were relaxed in r²SCAN+rVV10 before its lowest atoms were held. For this record DFT relaxed all but the 60 held atoms of the slab's 150 (Li₇₅F₇₅), in a periodic cell of 11.58 by 11.58 Å at 118° (1.18 nm²) that is 27.5 Å high.", "dft": "Plane-wave PAW DFT in our DFT code, with a cutoff of 570 eV (around which the plane waves fade out), the Γ point alone, Gaussian smearing of 0.02 eV and a dipole correction. Each gas is one molecule in a box, at the same cutoff. Structures were converged on r²SCAN+rVV10's own forces, to 0.03 eV/Å unless a doubt says otherwise, by our optimiser, in which a learned potential only chooses the next point. Each energy is then a single point with a search for lower electronic states, magnetic ones included. The values in HSE06-D3(BJ), rev-vdW-DF2, RPBE and ωB97M-V are such single points on r²SCAN+rVV10's structures, and not those methods' own minima or saddles. RPBE has no dispersion term, so can put a state that dispersion binds, as it does a large adsorbed molecule, far too high.", "search": "Each changed surface was searched with the potential PET-MAD-S 1.6, learned from r²SCAN without spin, with D3(BJ) added, in 192 to 480 relaxations from random starts, short hot dynamics, ligands placed anew and hops of anions. Only forms in which every ligand is whole and bonded to the reacting atom, and no other metal atom has moved by over 1.6 Å, were counted. Those counts include a deeper search, from new starts and with more moves of anions, for the surface without its Li atom and 1 F. The vacancy was also searched without the limit on moves, which gained 0.1 eV at most. Molecules' shapes and spins were searched with the learned potential OrbMol-v2. DFT relaxed the lowest one or few of each, and its own lowest is given. A lower form may exist.", "crystal": "The bulk crystal is LiF in the space group Fm-3m, relaxed in r²SCAN+rVV10, with a 9×9×9 mesh of k-points."}, "known_errors": ["This sort of step hasn't been checked against measurements on surfaces.", "A search with twice the effort and another seed led DFT to a form of one of the changed surfaces over 0.1 eV lower in 11 of 46 repeated cases (by up to 1.33 eV). Those repeats were made without any deeper search. On halides, slabs with 1.5 to 2.1 times the atoms changed 12 cases' energies by 0.076 eV on average (2.1% of their mean size), and by at most 0.22. VASP, on the same structures and where it found the same total moments, changed 26 cases' energies by 0.035 eV on average (1.3% of their mean size), and by at most 0.18. A finer k-mesh changed 24 cases' energies by 0.007 eV on average (0.2% of their mean size), and by at most 0.08.", "With two or more ligands on the atom, one search alone can miss a far lower form. ", "Molecules and crystals passed our check of the changes between like cases, against measured or tabulated enthalpies, which include the vibrations that these energies lack. r²SCAN+rVV10's mean errors, with their shares of the enthalpies' mean size, were 0.17 eV (5%) for 19 sublimations of halides, 0.10 eV (9%) for 13 gaseous dimers and adducts, 0.31 eV (33%) for 9 gas reactions that each exchange two to four F for Cl (half of it from InF₃ alone) and 0.33 eV (35%) for 4 reactions that form gaseous acetylacetonates. In the first two groups its values mostly lie above the enthalpies. On r²SCAN+rVV10's structures the four shares were 4, 8, 50 and 52% in HSE06-D3(BJ); 11, 10, 39 and 46% in rev-vdW-DF2; 43, 42, 41 and 53% in RPBE; 4, 5, 35 and 24% in ωB97M-V.", "Energies are electronic ones, extrapolated to no smearing, with no zero-point, thermal or entropy terms and no spin–orbit coupling. They hold for this slab and coverage, and the slab's size wasn't varied for this case.", "These are differences between minima. No barrier was calculated, nor any decomposition of the ligands, and each gas is the one written molecule, though some would condense or form larger ones."], "values": [{"quantity": "energy to take up the last ligand", "definition": "[the starting surface] + en → [the surface with 1 en on its Li atom]", "eV": {"r²SCAN+rVV10": -0.75, "HSE06-D3(BJ)": -0.83, "rev-vdW-DF2": -0.61, "RPBE": 0.0, "ωB97M-V": -0.72}, "agreement": "The 4 methods with dispersion agree on the sign, and span 0.22 eV, or 29% of r²SCAN+rVV10's value."}, {"quantity": "energy for the atom to leave with its ligands", "definition": "[the surface with 1 en on its Li atom] → [the surface without its Li atom and 1 F] + LiF(en)", "eV": {"r²SCAN+rVV10": 3.53, "HSE06-D3(BJ)": 3.68, "rev-vdW-DF2": 3.11, "RPBE": 2.14, "ωB97M-V": 3.43}, "agreement": "The 4 methods with dispersion agree on the sign, and span 0.57 eV, or 16% of r²SCAN+rVV10's value. RPBE, without dispersion, has the same sign as r²SCAN+rVV10."}, {"quantity": "energy for the atom to leave as its plain halide", "definition": "[the starting surface] → [the surface without its Li atom and 1 F] + LiF", "eV": {"r²SCAN+rVV10": 4.18, "HSE06-D3(BJ)": 4.22, "rev-vdW-DF2": 3.79, "RPBE": 3.25, "ωB97M-V": 4.07}, "agreement": "The 4 methods with dispersion agree on the sign, and span 0.43 eV, or 10% of r²SCAN+rVV10's value. RPBE, without dispersion, has the same sign as r²SCAN+rVV10."}, {"quantity": "energy of the whole removal from this site", "definition": "[the starting surface] + en → [the surface without its Li atom and 1 F] + LiF(en)", "eV": {"r²SCAN+rVV10": 2.78, "HSE06-D3(BJ)": 2.84, "rev-vdW-DF2": 2.5, "RPBE": 2.14, "ωB97M-V": 2.71}, "agreement": "The 4 methods with dispersion agree on the sign, and span 0.34 eV, or 12% of r²SCAN+rVV10's value. RPBE, without dispersion, has the same sign as r²SCAN+rVV10."}, {"quantity": "energy of the whole removal from the bulk crystal", "definition": "[one Li atom's share of the bulk crystal] + en → LiF(en)", "eV": {"r²SCAN+rVV10": 1.62, "HSE06-D3(BJ)": 1.74, "rev-vdW-DF2": 1.44, "RPBE": 1.22, "ωB97M-V": 1.57}, "agreement": "The 4 methods with dispersion agree on the sign, and span 0.30 eV, or 19% of r²SCAN+rVV10's value. RPBE, without dispersion, has the same sign as r²SCAN+rVV10."}], "states": {"about": "All of these are r²SCAN+rVV10's, unless a key names another method. An atom's number is its place in the cell, and a bonded neighbour is any atom within about 1.3 times the sum of the covalent radii. A slab's gap and edges are those of the whole thin slab at its k-points, surface states and underside included, so they aren't the material's own. Where a molecule has no bound empty level, its LUMO is a state of its box. The dipole is the whole cell's, and is positive where its positive end is on top. Numbers differ from state to state. Positions are those of the reacting atom, its ligands and their bonded neighbours, or of the atoms around a vacancy, with the vacuum along +z.", "each": [{"state": "the starting surface", "formula": "Li₇₅F₇₅", "bonded_neighbours_Å": {"Li52": "F110 1.95, F129 1.99, F124 1.99, F122 1.99, F123 1.99"}, "bonds_that_tie_it_to_the_surface_Å": {"Li52": [1.95, 1.99, 1.99, 1.99, 1.99]}, "bader_charges_e": {"Li52": 0.92}, "gap_eV": {"r²SCAN+rVV10": 7.77, "HSE06-D3(BJ)": 8.75}, "band_edges_from_the_vacuum_eV": {"r²SCAN+rVV10": {"highest_filled": -8.18, "lowest_empty": -0.41}, "HSE06-D3(BJ)": {"highest_filled": -9.27, "lowest_empty": -0.53}}, "dipole_e_Å": -0.02, "positions_Å": "Li52 5.80 5.79 13.93; F110 5.79 5.79 11.98; F122 6.81 7.50 13.99; F123 4.77 4.09 13.99; F124 7.50 4.77 13.99; F129 4.09 6.81 13.99"}, {"state": "the surface with 1 en on its Li atom", "formula": "Li₇₅C₂H₈N₂F₇₅", "other_starts_relaxed_by_dft_lie_higher_by_eV": [0.05, 0.07, 0.17], "bonded_neighbours_Å": {"Li52": "F123 1.96, F124 2.00, F129 2.04, F122 2.12, F110 2.16, N151 2.21"}, "bonds_that_tie_it_to_the_surface_Å": {"Li52": [1.96, 2.0, 2.04, 2.12, 2.16]}, "ligands'_bonds_to_metal_atoms_Å": ["en: N151–Li52 2.21, N154–Li74 2.23"], "rise_from_its_starting_place_Å": 0.22, "bader_charges_e": {"Li52": 0.91, "N151": -1.1, "N154": -1.09, "sum over the ligands": 0.01}, "gap_eV": {"r²SCAN+rVV10": 5.49, "HSE06-D3(BJ)": 6.07}, "band_edges_from_the_vacuum_eV": {"r²SCAN+rVV10": {"highest_filled": -5.84, "lowest_empty": -0.35}, "HSE06-D3(BJ)": {"highest_filled": -6.61, "lowest_empty": -0.54}}, "dipole_e_Å": 0.44, "positions_Å": "Li52 5.77 5.72 14.15; Li74 8.47 6.50 14.13; F110 5.79 5.79 12.00; F122 6.81 7.56 13.98; F123 4.75 4.06 13.98; F124 7.50 4.73 13.97; F129 4.07 6.83 14.00; N151 5.86 6.22 16.30; C152 6.60 5.73 17.46; C153 7.96 5.21 17.04; N154 8.72 6.24 16.33; H155 4.93 6.53 16.57; H156 6.34 7.02 15.90; H157 6.74 6.51 18.23; H158 6.04 4.92 17.93; H159 8.48 4.83 17.93; H160 7.82 4.38 16.35; H161 9.61 5.87 16.02; H162 8.92 7.02 16.95"}, {"state": "en", "formula": "C₂H₈N₂", "other_starts_relaxed_by_dft_lie_higher_by_eV": [0.15], "bader_charges_e": {"N4": -1.04}}, {"state": "the surface without its Li atom and 1 F", "formula": "Li₇₄F₇₄", "other_starts_relaxed_by_dft_lie_higher_by_eV": [0.29, 0.37], "bonded_neighbours_Å": {"F109": "Li59 1.89, Li22 1.92, Li50 1.93, Li53 1.93, Li51 1.97", "F123": "Li46 1.85, Li73 1.90, Li52 1.90, Li51 1.93", "F121": "Li57 1.85, Li74 1.89, Li73 1.93, Li50 1.95", "F122": "Li61 1.85, Li55 1.89, Li52 1.93, Li53 1.96", "Li59": "F92 1.85, F109 1.89, F112 1.97, F111 1.97, F113 2.01", "Li57": "F130 1.83, F121 1.85, F111 1.93, F126 1.95", "Li61": "F129 1.83, F122 1.85, F112 1.93, F127 1.94", "Li60": "F132 1.81, F127 1.90, F126 1.90, F113 1.91"}, "gap_eV": {"r²SCAN+rVV10": 7.39, "HSE06-D3(BJ)": 8.46}, "dipole_e_Å": -0.04, "positions_Å": "Li57 5.30 8.70 13.92; Li59 4.14 6.78 11.80; Li60 2.19 7.95 13.91; Li61 3.00 4.86 13.92; F109 5.76 5.81 11.91; F121 6.83 7.66 14.01; F122 4.63 3.99 14.01; F123 7.63 4.69 14.00"}, {"state": "LiF(en)", "formula": "LiC₂H₈N₂F", "other_starts_relaxed_by_dft_lie_higher_by_eV": [0.0], "bonded_neighbours_Å": {"Li1": "F2 1.66, H8 2.05, N6 2.06, N3 2.07, C5 2.61"}, "bader_charges_e": {"Li1": 0.9, "F2": -0.91, "N3": -1.14, "N6": -1.1}, "homo_lumo_gap_eV": {"r²SCAN+rVV10": 5.35, "HSE06-D3(BJ)": 6.09}, "positions_Å": "Li1 8.26 6.21 8.38; F2 9.89 6.46 8.12; N3 8.15 7.70 9.82; C4 7.61 8.85 9.09; C5 7.79 8.65 7.59; N6 7.12 7.41 7.15; H7 8.03 7.80 10.81; H8 9.15 7.59 9.61; H9 8.08 9.80 9.37; H10 6.55 8.94 9.33; H11 8.85 8.53 7.37; H12 7.42 9.54 7.07; H13 6.12 7.52 7.21; H14 7.35 7.23 6.18"}, {"state": "LiF", "formula": "LiF", "bonded_neighbours_Å": {"Li1": "F2 1.57"}, "bader_charges_e": {"Li1": 0.93, "F2": -0.93}}]}, "run_times": ["r²SCAN+rVV10 relaxation in our DFT code, with the learned potential PET-MAD choosing the steps, 11 runs (148 to 162 atoms): 31 to 336 s each on 16 vCPUs (AMD EPYC, Intel Xeon).", "r²SCAN+rVV10 single point in our DFT code, with a search for lower electronic states, 11 runs (148 to 162 atoms): 37 to 124 s each on 16 vCPUs (AMD EPYC, AMD EPYC 9755).", "search for low forms with the learned potential PET-MAD and D3(BJ), 5 runs (148 to 162 atoms): 2,216 to 4,570 s each on 16 vCPUs (AMD EPYC).", "search for low forms with the learned potential PET-MAD and D3(BJ) (150 atoms): 2,398 s on 32 vCPUs (AMD EPYC).", "rev-vdW-DF2 single point in our DFT code, with a search for lower electronic states, 4 runs (148 to 162 atoms): 28 to 74 s each on 16 vCPUs (AMD EPYC, AMD EPYC 9755).", "RPBE single point in our DFT code, with a search for lower electronic states, 4 runs (148 to 162 atoms): 17 to 49 s each on 16 vCPUs (AMD EPYC, AMD EPYC 9755).", "HSE06-D3(BJ) single point in our DFT code, with a search for lower electronic states, 3 runs (148 to 150 atoms): 11 to 21 s each on one H200.", "ωB97M-V single point in our DFT code, with a search for lower electronic states, 3 runs (148 to 150 atoms): 18 to 25 s each on one H200.", "HSE06-D3(BJ) single point in our DFT code, with a search for lower electronic states (162 atoms): 19 s on one H100.", "ωB97M-V single point in our DFT code, with a search for lower electronic states (162 atoms): 25 s on one H100.", "search for a molecule's low forms with the learned potential OrbMol-v2, 3 runs (2 to 14 atoms): 13 to 40 s each on 8 vCPUs (AMD EPYC).", "r²SCAN+rVV10 relaxation of a molecule in our DFT code, with the learned potential OrbMol-v2 choosing the steps, 5 runs (2 to 14 atoms): 14 to 48 s each on 16 vCPUs (AMD EPYC, Intel Xeon).", "r²SCAN+rVV10 single point of a molecule in our DFT code, with a search for lower electronic states, 5 runs (2 to 14 atoms): 37 to 70 s each on 8 vCPUs (AMD EPYC, AMD EPYC 9755).", "rev-vdW-DF2 single point of a molecule in our DFT code, with a search for lower electronic states, 3 runs (2 to 14 atoms): 20 to 58 s each on 8 vCPUs (AMD EPYC, Intel Xeon).", "RPBE single point of a molecule in our DFT code, with a search for lower electronic states, 3 runs (2 to 14 atoms): 9 to 33 s each on 8 vCPUs (AMD EPYC, Intel Xeon).", "HSE06-D3(BJ) single point of a molecule in our DFT code, with a search for lower electronic states, 3 runs (2 to 14 atoms): 18 to 68 s each on 8 vCPUs (AMD EPYC, AMD EPYC 9755).", "ωB97M-V single point of a molecule in our DFT code, with a search for lower electronic states, 2 runs (2 to 12 atoms): 49 to 86 s each on 8 vCPUs (AMD EPYC).", "a run of our DFT code that needed more memory (14 atoms): 83 s on 8 vCPUs (AMD EPYC 9755).", "ωB97M-V single point of a molecule in our DFT code, with a search for lower electronic states (14 atoms): 17 s on one H100.", "r²SCAN+rVV10 single point of the bulk crystal in our DFT code, with a search for lower electronic states (2 atoms): 3 s on 16 vCPUs (AMD EPYC).", "rev-vdW-DF2 single point of the bulk crystal in our DFT code, with a search for lower electronic states (2 atoms): 4 s on 16 vCPUs (AMD EPYC).", "RPBE single point of the bulk crystal in our DFT code, with a search for lower electronic states (2 atoms): 3 s on 16 vCPUs (AMD EPYC).", "HSE06-D3(BJ) single point of the bulk crystal in our DFT code, with a search for lower electronic states (2 atoms): 16 s on 16 vCPUs (AMD EPYC).", "ωB97M-V single point of the bulk crystal in our DFT code, with a search for lower electronic states (2 atoms): 17 s on one H200."]}